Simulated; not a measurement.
{"formula": "Sc2Ir5ZnSi2", "space_group": "P4/mbm", "property": "orbital make-up of the electronic states", "method": {"name": "r²SCAN, with Löwdin's projections of the states", "program": "our DFT code", "known_error": "In our tests on 61 crystals, our DFT code and VASP agreed within 0.05 eV on a centre and 1 point on a share nine times in ten, but another choice of orbitals often changes a share by 10 to 60% of itself, and typically moves a centre by 0.1 eV, or by 0.3 for an early metal's d and 0.7 for a metal's p."}, "notes": ["Our DFT code projects the states on free atoms' orbitals, made orthogonal by Löwdin's method, and our own script averages over energy, so counts and shares are approximate.", "A shell's centre is the mean energy of the middle 80% of its filled states, over all its element's atoms, and its marks are the means around their 10% and 90% points. Its count includes its share of the bonds, so a formally empty shell has one too.", "In our tests against measurement (in arXiv:1505.05245 and arXiv:2007.11150), r²SCAN put the d states of Zn and Cd 1.6 to 3.2 eV too high.", "Energies are from the Fermi level, and states are counted down to −12 eV, or −17 for Sc 3d, Zn 3d and Si 3p. A shell may have gaps between its marks, so its centre is a mean and needn't be a level. Weight in a distant band can pull a mark far out, and the centre too.", "Densities of states are of both spins, and are converged to about 5%, except beside narrow peaks and in dips. Those at the Fermi level are averaged over about 0.1 eV, so beside a steep edge they take in its tail.", "The rest of the states lies in shells that aren't named, such as most elements' outer s, or in no orbital, as between the atoms. Most metals' empty p shells aren't projected on, so their neighbours' counts and shares take in part of that weight.", "The d shell of Sc is wide enough to take in part of the neighbours' states, so its weight in the filled states and at the Fermi level can be too high.", "These states are calculated without spin–orbit coupling, which would split Ir 5d."], "structure": {"cell": {"a": 9.389, "c": 3.408}, "sites": [["Sc", "4g", 0.1725, 0.6725, 0], ["Ir", "2c", 0, 0.5, 0.5], ["Ir", "8j", 0.0695, 0.2067, 0.5], ["Zn", "2a", 0, 0, 0], ["Si", "4g", 0.3717, 0.8717, 0]], "relaxed_in": "r²SCAN", "starting_structure": "a calculated one from the Alexandria database"}, "values": {"filled_shells": {"Sc 3d": {"electrons_per_atom": 1.8, "centre_eV": -2.92, "lower_mark_eV": -6.5, "upper_mark_eV": -0.6}, "Ir 5d": {"electrons_per_atom": 8.2, "centre_eV": -3.23, "lower_mark_eV": -6.0, "upper_mark_eV": -1.2}, "Zn 3d": {"electrons_per_atom": 9.9, "centre_eV": -7.21, "lower_mark_eV": -7.4, "upper_mark_eV": -6.3}, "Si 3p": {"electrons_per_atom": 2.8, "centre_eV": -5.25, "lower_mark_eV": -7.7, "upper_mark_eV": -1.8}}, "states_at_the_fermi_level_per_eV_per_atom": 0.24, "mean_states_per_eV_per_atom_in_ranges_from_the_fermi_level": {"−1.5 to 0 eV": 0.59, "−0.3 to 0 eV": 0.23, "0 to 0.3 eV": 0.21, "0 to 1.5 eV": 0.41}, "shares_at_the_fermi_level_percent": {"Ir 5d": 38, "Sc 3d": 23, "Si 3p": 7, "Zn 3d": 1, "the rest": 32}, "states_at_the_fermi_level_per_eV_per_atom_of_its_element": {"Sc 3d": 0.28, "Ir 5d": 0.18, "Zn 3d": 0.014, "Si 3p": 0.08}}, "ground_state": {"method": "r²SCAN", "program": "our DFT code", "energy_above_hull_meV_per_atom": 6, "magnetic_order": "none"}, "notes_on_the_results": {"notes": ["Within 1.5 eV of the Fermi level the density of states, per eV and atom and averaged over about 0.1 eV, is highest (1.02) at the upper end of that range. Within 1.5 eV of the Fermi level it is lowest (0.18) at +0.30 eV."]}, "run_times": {"this_property": ["Our DFT code, r²SCAN single point with density of states (20 atoms, 160 k-points, 931-point k-mesh for the density of states): 36 s on 16 vCPUs (AMD EPYC)."]}}